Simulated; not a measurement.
{"material": "amorphous Ta₀.₇Sm₀.₃O₂.₂ on 4H-SiC", "family": "amorphous insulators on GaN and silicon carbide", "design": {"channel": "4H-SiC", "host": "Ta", "guest": "Sm", "share": 0.3, "nitrogen": 0}, "what": "one periodic stack of amorphous Ta₀.₇Sm₀.₃O₂.₂ and 4H-SiC(0001), with two interfaces", "formula": "Sm9Ta21C120H24O78Si120", "method": "Quenched from the melt with the learned potential PET-MAD, and partly relaxed in r²SCAN (our DFT code) with the channel's inner planes held. The barriers use this stack's line-up, HSE06 edges for the channel, and dielectric-dependent PBE0 edges for the vibrating glass. The channel is two mirrored halves, whose backs are capped with hydrogen and face each other across a gap.", "check_against_measurements": {"summary": "Barriers for holes were compared with 18 photoemission values from three groups, mostly of simple oxides on GaN. A change of insulator within one group's values was 0.63 eV off, against 1.03 eV for predicting no change, but among the metal oxides alone it was hardly better than predicting no change. Barriers for electrons failed the same check (1.6 eV off, no better than no change), and oxynitrides, the interface's own dipole and the other properties are unchecked.", "properties": {"barrier for holes": {"bar": "missed, with an error in a change of 0.63 eV, where 0.5 was allowed and predicting no change gives 1.03", "least_change_taken_as_resolved": "0.65 eV"}}, "failed": {"barrier for electrons": "an error in a change of 1.63 eV, against a bar of 0.50 and 1.60 for predicting no change"}}, "known_limit": "Against 12 measured cases on GaN and SiC, ten of this method's conduction edges were within about 0.8 eV, as often high as low. MgO's was about 3 eV too low, and that of an oxide of Al and Ti 1.5 eV too high. So a change in the barrier for electrons between insulators was no better than predicting none. Where our DFT code holds a lanthanide's 4f shell in the core, it uses pslibrary's PAW files with an added f projector. That projector was set by agreement with VASP, so a repeat in VASP isn't wholly independent.", "caveats": ["The learned potential treated Sm as Y. DFT has Sm with its 4f shell in the core, so the edges leave out any 4f levels.", "By our own rule, a cell is partly crystallised if its cations' strongest Bragg peak is over half a perfect crystal's. Glassy ones have 0.15 to 0.4 of it, and some lie between.", "The hybrid's gaps of these glasses can miss those of real films by about 2 eV either way. Silica's is 9.9 eV against a measured 8.9 (Afanas'ev and Stesmans, 2000), and MgO's barriers on GaN are 2.3 eV for holes and 0.1 for electrons, against a measured 1.2 and 2.8 (Supardan and colleagues, 2019)."], "quench_ps": 13.8, "partly_crystallised": false, "strongest_bragg_peak_of_the_cations": 0.285, "barriers_ev": {"electrons": 0.371, "holes": 2.208}, "r2scan_gap_at_one_k_point_ev": 2.086, "largest_force_left_ev_angstrom": 0.314, "structure_from_learned_potential": {"lattice_angstrom": [[9.228, 5.328, 0.0], [-9.228, 5.328, 0.0], [0.0, 0.0, 45.688]], "sites_fractional": [["Si", 0.0014, 0.5009, 0.5989], ["Si", 0.1696, 0.8357, 0.6005], ["Si", 0.9945, 0.0035, 0.6018], ["Si", 0.1671, 0.3353, 0.5991], ["Si", 0.3318, 0.6671, 0.5984], ["Si", 0.3318, 0.1706, 0.5993], ["Si", 0.4989, 0.5014, 0.6], ["Si", 0.6618, 0.8305, 0.5979], ["Si", 0.4984, 0.9997, 0.5995], ["Si", 0.667, 0.3345, 0.5998], ["Si", 0.8355, 0.6698, 0.6024], ["Si", 0.8316, 0.1687, 0.6003], ["C", 0.1659, 0.6681, 0.5855], ["C", 0.3334, 0.0037, 0.5863], ["C", 0.1642, 0.1676, 0.5862], ["C", 0.3339, 0.5016, 0.5854], ["C", 0.4968, 0.8334, 0.585], ["C", 0.5005, 0.336, 0.5864], ["C", 0.6678, 0.6652, 0.5864], ["C", 0.8284, 0.0004, 0.5861], ["C", 0.6649, 0.1672, 0.5862], ["C", 0.8345, 0.5029, 0.5869], ["C", 0.0008, 0.8364, 0.5881], ["C", 0.9998, 0.3335, 0.5857], ["Si", 0.1663, 0.6669, 0.5445], ["Si", 0.3331, 0.0007, 0.5449], ["Si", 0.1658, 0.1664, 0.5449], ["Si", 0.3335, 0.5002, 0.5444], ["Si", 0.4994, 0.8335, 0.5442], ["Si", 0.5002, 0.3339, 0.5449], ["Si", 0.6673, 0.666, 0.545], ["Si", 0.8326, 0.0003, 0.5449], ["Si", 0.6663, 0.1665, 0.5449], ["Si", 0.8336, 0.501, 0.5451], ["Si", 0.9999, 0.8338, 0.5458], ["Si", 0.9999, 0.3331, 0.5446], ["C", 0.1667, 0.5, 0.531], ["C", 0.3333, 0.8333, 0.531], ["C", 0.1667, 1.0, 0.531], ["C", 0.3333, 0.3333, 0.531], ["C", 0.5, 0.6667, 0.531], ["C", 0.5, 0.1667, 0.531], ["C", 0.6667, 0.5, 0.531], ["C", 0.8333, 0.8333, 0.531], ["C", 0.6667, 1.0, 0.531], ["C", 0.8333, 0.3333, 0.531], ["C", 0.0, 0.6667, 0.531], ["C", 0.0, 0.1667, 0.531], ["Si", 0.1667, 0.5, 0.4896], ["Si", 0.3333, 0.8333, 0.4896], ["Si", 0.1667, 1.0, 0.4896], ["Si", 0.3333, 0.3333, 0.4896], ["Si", 0.5, 0.6667, 0.4896], ["Si", 0.5, 0.1667, 0.4896], ["Si", 0.6667, 0.5, 0.4896], ["Si", 0.8333, 0.8333, 0.4896], ["Si", 0.6667, 1.0, 0.4896], ["Si", 0.8333, 0.3333, 0.4896], ["Si", 0.0, 0.6667, 0.4896], ["Si", 0.0, 0.1667, 0.4896], ["C", 0.1667, 0.6667, 0.4758], ["C", 0.3333, 0.0, 0.4758], ["C", 0.1667, 0.1667, 0.4758], ["C", 0.3333, 0.5, 0.4758], ["C", 0.5, 0.8333, 0.4758], ["C", 0.5, 0.3333, 0.4758], ["C", 0.6667, 0.6667, 0.4758], ["C", 0.8333, 0.0, 0.4758], ["C", 0.6667, 0.1667, 0.4758], ["C", 0.8333, 0.5, 0.4758], ["C", 0.0, 0.8333, 0.4758], ["C", 0.0, 0.3333, 0.4758], ["Si", 0.1667, 0.6667, 0.4345], ["Si", 0.3333, 0.0, 0.4345], ["Si", 0.1667, 0.1667, 0.4345], ["Si", 0.3333, 0.5, 0.4345], ["Si", 0.5, 0.8333, 0.4345], ["Si", 0.5, 0.3333, 0.4345], ["Si", 0.6667, 0.6667, 0.4345], ["Si", 0.8333, 0.0, 0.4345], ["Si", 0.6667, 0.1667, 0.4345], ["Si", 0.8333, 0.5, 0.4345], ["Si", 0.0, 0.8333, 0.4345], ["Si", 0.0, 0.3333, 0.4345], ["C", 1.0, 0.5, 0.4208], ["C", 0.1667, 0.8333, 0.4208], ["C", 0.0, 0.0, 0.4208], ["C", 0.1667, 0.3333, 0.4208], ["C", 0.3333, 0.6667, 0.4208], ["C", 0.3333, 0.1667, 0.4208], ["C", 0.5, 0.5, 0.4208], ["C", 0.6667, 0.8333, 0.4208], ["C", 0.5, 1.0, 0.4208], ["C", 0.6667, 0.3333, 0.4208], ["C", 0.8333, 0.6667, 0.4208], ["C", 0.8333, 0.1667, 0.4208], ["Si", 1.0, 0.5, 0.3794], ["Si", 0.1667, 0.8333, 0.3794], ["Si", 0.0, 0.0, 0.3794], ["Si", 0.1667, 0.3333, 0.3794], ["Si", 0.3333, 0.6667, 0.3794], ["Si", 0.3333, 0.1667, 0.3794], ["Si", 0.5, 0.5, 0.3794], ["Si", 0.6667, 0.8333, 0.3794], ["Si", 0.5, 1.0, 0.3794], ["Si", 0.6667, 0.3333, 0.3794], ["Si", 0.8333, 0.6667, 0.3794], ["Si", 0.8333, 0.1667, 0.3794], ["C", 0.1667, 0.6667, 0.3656], ["C", 0.3333, 0.0, 0.3656], ["C", 0.1667, 0.1667, 0.3656], ["C", 0.3333, 0.5, 0.3656], ["C", 0.5, 0.8333, 0.3656], ["C", 0.5, 0.3333, 0.3656], ["C", 0.6667, 0.6667, 0.3656], ["C", 0.8333, 0.0, 0.3656], ["C", 0.6667, 0.1667, 0.3656], ["C", 0.8333, 0.5, 0.3656], ["C", 0.0, 0.8333, 0.3656], ["C", 0.0, 0.3333, 0.3656], ["H", 0.1667, 0.6667, 0.3421], ["H", 0.3333, 0.0, 0.3421], ["H", 0.1667, 0.1667, 0.3421], ["H", 0.3333, 0.5, 0.3421], ["H", 0.5, 0.8333, 0.3421], ["H", 0.5, 0.3333, 0.3421], ["H", 0.6667, 0.6667, 0.3421], ["H", 0.8333, 0.0, 0.3421], ["H", 0.6667, 0.1667, 0.3421], ["H", 0.8333, 0.5, 0.3421], ["H", 0.0, 0.8333, 0.3421], ["H", 0.0, 0.3333, 0.3421], ["Si", 0.0012, 0.5043, 0.9998], ["Si", 0.1669, 0.8355, 0.998], ["Si", 0.0027, 0.0077, 0.9985], ["Si", 0.1693, 0.3374, 0.9996], ["Si", 0.3333, 0.6708, 0.9989], ["Si", 0.3327, 0.1679, 0.9983], ["Si", 0.5006, 0.5019, 0.9975], ["Si", 0.6689, 0.8459, 0.9992], ["Si", 0.5019, 0.0056, 0.0007], ["Si", 0.6694, 0.3385, 0.0001], ["Si", 0.8341, 0.6751, 0.0015], ["Si", 0.8364, 0.1739, 0.0018], ["C", 0.1671, 0.67, 0.0131], ["C", 0.3322, 0.0012, 0.0129], ["C", 0.1686, 0.1702, 0.0134], ["C", 0.3368, 0.5054, 0.0127], ["C", 0.4998, 0.8367, 0.0134], ["C", 0.5008, 0.3362, 0.0126], ["C", 0.6656, 0.6733, 0.0123], ["C", 0.8359, 0.0056, 0.0139], ["C", 0.6681, 0.1726, 0.0145], ["C", 0.8349, 0.5061, 0.0136], ["C", 0.0025, 0.8392, 0.013], ["C", 0.0028, 0.3399, 0.014], ["Si", 0.1669, 0.6673, 0.0547], ["Si", 0.3326, 0.9999, 0.0545], ["Si", 0.167, 0.1671, 0.0546], ["Si", 0.3343, 0.501, 0.0544], ["Si", 0.4998, 0.8334, 0.0549], ["Si", 0.4997, 0.3337, 0.0544], ["Si", 0.6659, 0.6678, 0.0546], ["Si", 0.8339, 0.0007, 0.0551], ["Si", 0.6666, 0.1678, 0.0555], ["Si", 0.8337, 0.5009, 0.0552], ["Si", 0.001, 0.8347, 0.0547], ["Si", 0.0008, 0.3348, 0.0552], ["C", 0.1667, 0.5, 0.0688], ["C", 0.3333, 0.8333, 0.0688], ["C", 0.1667, 1.0, 0.0688], ["C", 0.3333, 0.3333, 0.0688], ["C", 0.5, 0.6667, 0.0688], ["C", 0.5, 0.1667, 0.0688], ["C", 0.6667, 0.5, 0.0688], ["C", 0.8333, 0.8333, 0.0688], ["C", 0.6667, 1.0, 0.0688], ["C", 0.8333, 0.3333, 0.0688], ["C", 0.0, 0.6667, 0.0688], ["C", 0.0, 0.1667, 0.0688], ["Si", 0.1667, 0.5, 0.1102], ["Si", 0.3333, 0.8333, 0.1102], ["Si", 0.1667, 1.0, 0.1102], ["Si", 0.3333, 0.3333, 0.1102], ["Si", 0.5, 0.6667, 0.1102], ["Si", 0.5, 0.1667, 0.1102], ["Si", 0.6667, 0.5, 0.1102], ["Si", 0.8333, 0.8333, 0.1102], ["Si", 0.6667, 1.0, 0.1102], ["Si", 0.8333, 0.3333, 0.1102], ["Si", 0.0, 0.6667, 0.1102], ["Si", 0.0, 0.1667, 0.1102], ["C", 0.1667, 0.6667, 0.124], ["C", 0.3333, 0.0, 0.124], ["C", 0.1667, 0.1667, 0.124], ["C", 0.3333, 0.5, 0.124], ["C", 0.5, 0.8333, 0.124], ["C", 0.5, 0.3333, 0.124], ["C", 0.6667, 0.6667, 0.124], ["C", 0.8333, 0.0, 0.124], ["C", 0.6667, 0.1667, 0.124], ["C", 0.8333, 0.5, 0.124], ["C", 0.0, 0.8333, 0.124], ["C", 0.0, 0.3333, 0.124], ["Si", 0.1667, 0.6667, 0.1653], ["Si", 0.3333, 0.0, 0.1653], ["Si", 0.1667, 0.1667, 0.1653], ["Si", 0.3333, 0.5, 0.1653], ["Si", 0.5, 0.8333, 0.1653], ["Si", 0.5, 0.3333, 0.1653], ["Si", 0.6667, 0.6667, 0.1653], ["Si", 0.8333, 0.0, 0.1653], ["Si", 0.6667, 0.1667, 0.1653], ["Si", 0.8333, 0.5, 0.1653], ["Si", 0.0, 0.8333, 0.1653], ["Si", 0.0, 0.3333, 0.1653], ["C", 1.0, 0.5, 0.179], ["C", 0.1667, 0.8333, 0.179], ["C", 0.0, 0.0, 0.179], ["C", 0.1667, 0.3333, 0.179], ["C", 0.3333, 0.6667, 0.179], ["C", 0.3333, 0.1667, 0.179], ["C", 0.5, 0.5, 0.179], ["C", 0.6667, 0.8333, 0.179], ["C", 0.5, 1.0, 0.179], ["C", 0.6667, 0.3333, 0.179], ["C", 0.8333, 0.6667, 0.179], ["C", 0.8333, 0.1667, 0.179], ["Si", 1.0, 0.5, 0.2204], ["Si", 0.1667, 0.8333, 0.2204], ["Si", 0.0, 0.0, 0.2204], ["Si", 0.1667, 0.3333, 0.2204], ["Si", 0.3333, 0.6667, 0.2204], ["Si", 0.3333, 0.1667, 0.2204], ["Si", 0.5, 0.5, 0.2204], ["Si", 0.6667, 0.8333, 0.2204], ["Si", 0.5, 1.0, 0.2204], ["Si", 0.6667, 0.3333, 0.2204], ["Si", 0.8333, 0.6667, 0.2204], ["Si", 0.8333, 0.1667, 0.2204], ["C", 0.1667, 0.6667, 0.2342], ["C", 0.3333, 0.0, 0.2342], ["C", 0.1667, 0.1667, 0.2342], ["C", 0.3333, 0.5, 0.2342], ["C", 0.5, 0.8333, 0.2342], ["C", 0.5, 0.3333, 0.2342], ["C", 0.6667, 0.6667, 0.2342], ["C", 0.8333, 0.0, 0.2342], ["C", 0.6667, 0.1667, 0.2342], ["C", 0.8333, 0.5, 0.2342], ["C", 0.0, 0.8333, 0.2342], ["C", 0.0, 0.3333, 0.2342], ["H", 0.1667, 0.6667, 0.2577], ["H", 0.3333, 0.0, 0.2577], ["H", 0.1667, 0.1667, 0.2577], ["H", 0.3333, 0.5, 0.2577], ["H", 0.5, 0.8333, 0.2577], ["H", 0.5, 0.3333, 0.2577], ["H", 0.6667, 0.6667, 0.2577], ["H", 0.8333, 0.0, 0.2577], ["H", 0.6667, 0.1667, 0.2577], ["H", 0.8333, 0.5, 0.2577], ["H", 0.0, 0.8333, 0.2577], ["H", 0.0, 0.3333, 0.2577], ["O", 0.5558, 0.5593, 0.7461], ["O", 0.6881, 0.4904, 0.9146], ["O", 0.8261, 0.4994, 0.6878], ["Ta", 0.5552, 0.6871, 0.6668], ["O", 0.0667, 0.0947, 0.8942], ["O", 0.4861, 0.499, 0.6365], ["O", 0.326, 0.9709, 0.6903], ["O", 0.3362, 0.1637, 0.9629], ["O", 0.3373, 0.5017, 0.6797], ["O", 0.4611, 0.6038, 0.894], ["O", 0.5223, 0.5239, 0.8098], ["Ta", 0.7817, 0.8412, 0.8131], ["O", 0.7063, 0.1765, 0.6858], ["O", 0.1443, 0.1787, 0.6813], ["Ta", 0.4717, 0.5794, 0.8554], ["O", 0.5397, 0.3261, 0.775], ["Sm", 0.7815, 0.1921, 0.8258], ["Ta", 0.2109, 0.9069, 0.8319], ["O", 0.3341, 0.1945, 0.635], ["O", 0.3871, 0.707, 0.7545], ["O", 0.9045, 0.1228, 0.7237], ["O", 0.1353, 0.8597, 0.7929], ["Ta", 0.4792, 0.9974, 0.8856], ["O", 0.1061, 0.566, 0.7945], ["Ta", 0.1617, 0.4996, 0.6633], ["Ta", 0.8066, 0.3345, 0.6651], ["O", 0.1897, 0.6661, 0.6814], ["O", 0.8186, 0.819, 0.9096], ["O", 0.5893, 0.1453, 0.9166], ["Ta", 0.8343, 0.5336, 0.9409], ["O", 0.994, 0.5122, 0.9631], ["O", 0.3581, 0.153, 0.8247], ["Ta", 0.4724, 0.6024, 0.775], ["O", 0.8324, 0.1761, 0.9663], ["O", 0.3797, 0.1191, 0.8866], ["Ta", 0.1939, 0.0378, 0.6994], ["O", 0.6979, 0.3512, 0.825], ["O", 0.302, 0.3071, 0.9041], ["Ta", 0.517, 0.333, 0.8145], ["O", 0.2664, 0.4546, 0.7822], ["Sm", 0.4767, 0.2851, 0.9287], ["O", 0.3883, 0.9313, 0.8478], ["Ta", 0.2533, 0.1909, 0.8696], ["O", 0.1707, 0.2737, 0.8401], ["O", 0.1031, 0.7248, 0.8462], ["O", 0.6558, 0.0739, 0.8631], ["Ta", 0.9349, 0.2706, 0.7477], ["O", 0.626, 0.5709, 0.6858], ["O", 0.7555, 0.8289, 0.6805], ["O", 0.324, 0.6624, 0.6346], ["O", 0.593, 0.9035, 0.9084], ["O", 0.8326, 0.1851, 0.6358], ["Sm", 0.0899, 0.2879, 0.9231], ["O", 0.3221, 0.678, 0.9627], ["O", 0.0022, 0.0072, 0.9631], ["Ta", 0.9968, 0.8023, 0.7598], ["O", 0.6321, 0.8011, 0.6327], ["O", 0.9659, 0.2542, 0.7887], ["O", 0.1514, 0.5169, 0.9131], ["O", 0.9776, 0.0178, 0.6359], ["Ta", 0.1931, 0.681, 0.9328], ["Sm", 0.6102, 0.6894, 0.9307], ["Ta", 0.1416, 0.4049, 0.8179], ["O", 0.5239, 0.017, 0.9655], ["O", 0.8379, 0.6727, 0.6386], ["O", 0.85, 0.1452, 0.9126], ["O", 0.9753, 0.3882, 0.8378], ["O", 0.8412, 0.7204, 0.8278], ["O", 0.6136, 0.789, 0.7897], ["O", 0.6354, 0.7635, 0.8485], ["Sm", 0.0325, 0.9046, 0.9268], ["O", 0.0975, 0.446, 0.7338], ["Sm", 0.8923, 0.0789, 0.6738], ["O", 0.4805, 0.8007, 0.6819], ["Sm", 0.8086, 0.9744, 0.8807], ["O", 0.8999, 0.8898, 0.7781], ["O", 0.9953, 0.3469, 0.6799], ["Ta", 0.3343, 0.321, 0.6648], ["O", 0.3921, 0.2441, 0.6941], ["O", 0.0107, 0.4949, 0.635], ["O", 0.51, 0.5017, 0.9616], ["O", 0.7867, 0.3093, 0.7464], ["Sm", 0.9234, 0.5711, 0.8208], ["Ta", 0.8396, 0.6963, 0.6818], ["O", 0.0335, 0.8812, 0.6819], ["O", 0.4851, 0.979, 0.6351], ["Ta", 0.3444, 0.85, 0.6634], ["O", 0.8295, 0.6774, 0.9639], ["O", 0.168, 0.3397, 0.9649], ["O", 0.4531, 0.3875, 0.8557], ["O", 0.869, 0.7127, 0.7244], ["O", 0.6778, 0.335, 0.6353], ["O", 0.1254, 0.9901, 0.8535], ["O", 0.3152, 0.8339, 0.9072], ["O", 0.6696, 0.8692, 0.9629], ["O", 0.0008, 0.665, 0.9183], ["O", 0.8504, 0.0225, 0.8312], ["Ta", 0.6821, 0.055, 0.9388], ["Ta", 0.187, 0.6149, 0.7571], ["O", 0.1287, 0.992, 0.7367], ["O", 0.1323, 0.7373, 0.7415], ["O", 0.1585, 0.823, 0.9618], ["O", 0.1964, 0.8348, 0.6356], ["O", 0.688, 0.357, 0.9635], ["Sm", 0.7051, 0.4676, 0.7403], ["O", 0.1819, 0.3533, 0.6352], ["O", 0.3047, 0.566, 0.8375], ["O", 0.8721, 0.6071, 0.7741]]}, "structure_after_r2scan": {"lattice_angstrom": [[9.228, 5.328, 0.0], [-9.228, 5.328, 0.0], [0.0, 0.0, 45.688]], "sites_fractional": [["Si", 0.0011, 0.4979, 0.5989], ["Si", 0.1682, 0.8316, 0.6004], ["Si", 0.9983, 0.9999, 0.6002], ["Si", 0.1671, 0.3313, 0.599], ["Si", 0.3313, 0.6634, 0.5982], ["Si", 0.3323, 0.168, 0.5996], ["Si", 0.4985, 0.499, 0.5995], ["Si", 0.6619, 0.8282, 0.5981], ["Si", 0.4972, 0.9959, 0.6], ["Si", 0.6666, 0.3318, 0.6003], ["Si", 0.8352, 0.6684, 0.6017], ["Si", 0.8291, 0.1648, 0.601], ["C", 0.1656, 0.6649, 0.5855], ["C", 0.3328, 0.0007, 0.5868], ["C", 0.1661, 0.1657, 0.5858], ["C", 0.3329, 0.4984, 0.5853], ["C", 0.497, 0.831, 0.5853], ["C", 0.5009, 0.3335, 0.5866], ["C", 0.6671, 0.6637, 0.5862], ["C", 0.8293, 0.9983, 0.5866], ["C", 0.6638, 0.1642, 0.5867], ["C", 0.8338, 0.5, 0.5872], ["C", 0.0011, 0.8328, 0.5872], ["C", 0.9984, 0.3295, 0.5863], ["Si", 0.1662, 0.6664, 0.5445], ["Si", 0.3331, 0.0003, 0.545], ["Si", 0.1666, 0.1664, 0.5446], ["Si", 0.3333, 0.4997, 0.5443], ["Si", 0.4993, 0.8331, 0.5443], ["Si", 0.5004, 0.3335, 0.5449], ["Si", 0.667, 0.6657, 0.5448], ["Si", 0.8325, 0.0001, 0.545], ["Si", 0.666, 0.1659, 0.545], ["Si", 0.8334, 0.5004, 0.5452], ["Si", 0.0002, 0.833, 0.5454], ["Si", 0.9994, 0.3321, 0.5448], ["C", 0.1667, 0.5, 0.531], ["C", 0.3333, 0.8333, 0.531], ["C", 0.1667, 1.0, 0.531], ["C", 0.3333, 0.3333, 0.531], ["C", 0.5, 0.6667, 0.531], ["C", 0.5, 0.1667, 0.531], ["C", 0.6667, 0.5, 0.531], ["C", 0.8333, 0.8333, 0.531], ["C", 0.6667, 1.0, 0.531], ["C", 0.8333, 0.3333, 0.531], ["C", 0.0, 0.6667, 0.531], ["C", 0.0, 0.1667, 0.531], ["Si", 0.1667, 0.5, 0.4896], ["Si", 0.3333, 0.8333, 0.4896], ["Si", 0.1667, 1.0, 0.4896], ["Si", 0.3333, 0.3333, 0.4896], ["Si", 0.5, 0.6667, 0.4896], ["Si", 0.5, 0.1667, 0.4896], ["Si", 0.6667, 0.5, 0.4896], ["Si", 0.8333, 0.8333, 0.4896], ["Si", 0.6667, 1.0, 0.4896], ["Si", 0.8333, 0.3333, 0.4896], ["Si", 0.0, 0.6667, 0.4896], ["Si", 0.0, 0.1667, 0.4896], ["C", 0.1667, 0.6667, 0.4758], ["C", 0.3333, 0.0, 0.4758], ["C", 0.1667, 0.1667, 0.4758], ["C", 0.3333, 0.5, 0.4758], ["C", 0.5, 0.8333, 0.4758], ["C", 0.5, 0.3333, 0.4758], ["C", 0.6667, 0.6667, 0.4758], ["C", 0.8333, 0.0, 0.4758], ["C", 0.6667, 0.1667, 0.4758], ["C", 0.8333, 0.5, 0.4758], ["C", 0.0, 0.8333, 0.4758], ["C", 0.0, 0.3333, 0.4758], ["Si", 0.1667, 0.6667, 0.4345], ["Si", 0.3333, 0.0, 0.4345], ["Si", 0.1667, 0.1667, 0.4345], ["Si", 0.3333, 0.5, 0.4345], ["Si", 0.5, 0.8333, 0.4345], ["Si", 0.5, 0.3333, 0.4345], ["Si", 0.6667, 0.6667, 0.4345], ["Si", 0.8333, 0.0, 0.4345], ["Si", 0.6667, 0.1667, 0.4345], ["Si", 0.8333, 0.5, 0.4345], ["Si", 0.0, 0.8333, 0.4345], ["Si", 0.0, 0.3333, 0.4345], ["C", 1.0, 0.5, 0.4208], ["C", 0.1667, 0.8333, 0.4208], ["C", 0.0, 0.0, 0.4208], ["C", 0.1667, 0.3333, 0.4208], ["C", 0.3333, 0.6667, 0.4208], ["C", 0.3333, 0.1667, 0.4208], ["C", 0.5, 0.5, 0.4208], ["C", 0.6667, 0.8333, 0.4208], ["C", 0.5, 1.0, 0.4208], ["C", 0.6667, 0.3333, 0.4208], ["C", 0.8333, 0.6667, 0.4208], ["C", 0.8333, 0.1667, 0.4208], ["Si", 1.0, 0.5, 0.3794], ["Si", 0.1667, 0.8333, 0.3794], ["Si", 0.0, 0.0, 0.3794], ["Si", 0.1667, 0.3333, 0.3794], ["Si", 0.3333, 0.6667, 0.3794], ["Si", 0.3333, 0.1667, 0.3794], ["Si", 0.5, 0.5, 0.3794], ["Si", 0.6667, 0.8333, 0.3794], ["Si", 0.5, 1.0, 0.3794], ["Si", 0.6667, 0.3333, 0.3794], ["Si", 0.8333, 0.6667, 0.3794], ["Si", 0.8333, 0.1667, 0.3794], ["C", 0.1667, 0.6667, 0.3656], ["C", 0.3333, 0.0, 0.3656], ["C", 0.1667, 0.1667, 0.3656], ["C", 0.3333, 0.5, 0.3656], ["C", 0.5, 0.8333, 0.3656], ["C", 0.5, 0.3333, 0.3656], ["C", 0.6667, 0.6667, 0.3656], ["C", 0.8333, 0.0, 0.3656], ["C", 0.6667, 0.1667, 0.3656], ["C", 0.8333, 0.5, 0.3656], ["C", 0.0, 0.8333, 0.3656], ["C", 0.0, 0.3333, 0.3656], ["H", 0.1667, 0.6667, 0.3421], ["H", 0.3333, 0.0, 0.3421], ["H", 0.1667, 0.1667, 0.3421], ["H", 0.3333, 0.5, 0.3421], ["H", 0.5, 0.8333, 0.3421], ["H", 0.5, 0.3333, 0.3421], ["H", 0.6667, 0.6667, 0.3421], ["H", 0.8333, 0.0, 0.3421], ["H", 0.6667, 0.1667, 0.3421], ["H", 0.8333, 0.5, 0.3421], ["H", 0.0, 0.8333, 0.3421], ["H", 0.0, 0.3333, 0.3421], ["Si", 0.0004, 0.5005, 0.0006], ["Si", 0.1671, 0.8313, 0.9985], ["Si", 0.0025, 0.0053, 0.9985], ["Si", 0.1691, 0.3349, 0.0005], ["Si", 0.3323, 0.6662, 0.9997], ["Si", 0.3312, 0.1642, 0.999], ["Si", 0.4988, 0.4968, 0.9986], ["Si", 0.6674, 0.8399, 0.9997], ["Si", 0.5018, 0.0026, 0.0007], ["Si", 0.6685, 0.3344, 0.0009], ["Si", 0.8337, 0.6712, 0.0017], ["Si", 0.8347, 0.1695, 0.0017], ["C", 0.1666, 0.6664, 0.0136], ["C", 0.3324, 0.9981, 0.013], ["C", 0.1676, 0.1674, 0.0138], ["C", 0.3362, 0.5024, 0.0135], ["C", 0.4992, 0.8337, 0.0135], ["C", 0.5, 0.332, 0.0132], ["C", 0.6655, 0.6695, 0.0126], ["C", 0.8349, 0.002, 0.0137], ["C", 0.6677, 0.1691, 0.0146], ["C", 0.8341, 0.5031, 0.014], ["C", 0.0022, 0.8365, 0.0127], ["C", 0.0009, 0.3355, 0.0141], ["Si", 0.1668, 0.6666, 0.0549], ["Si", 0.3327, 0.9993, 0.0546], ["Si", 0.1667, 0.1664, 0.0548], ["Si", 0.3342, 0.5005, 0.0547], ["Si", 0.4996, 0.833, 0.0549], ["Si", 0.4995, 0.3327, 0.0547], ["Si", 0.6659, 0.6673, 0.0547], ["Si", 0.8339, 0.0001, 0.055], ["Si", 0.6665, 0.1671, 0.0555], ["Si", 0.8335, 0.5005, 0.0554], ["Si", 0.001, 0.8344, 0.0546], ["Si", 0.0002, 0.3338, 0.0552], ["C", 0.1667, 0.5, 0.0688], ["C", 0.3333, 0.8333, 0.0688], ["C", 0.1667, 1.0, 0.0688], ["C", 0.3333, 0.3333, 0.0688], ["C", 0.5, 0.6667, 0.0688], ["C", 0.5, 0.1667, 0.0688], ["C", 0.6667, 0.5, 0.0688], ["C", 0.8333, 0.8333, 0.0688], ["C", 0.6667, 1.0, 0.0688], ["C", 0.8333, 0.3333, 0.0688], ["C", 0.0, 0.6667, 0.0688], ["C", 0.0, 0.1667, 0.0688], ["Si", 0.1667, 0.5, 0.1102], ["Si", 0.3333, 0.8333, 0.1102], ["Si", 0.1667, 1.0, 0.1102], ["Si", 0.3333, 0.3333, 0.1102], ["Si", 0.5, 0.6667, 0.1102], ["Si", 0.5, 0.1667, 0.1102], ["Si", 0.6667, 0.5, 0.1102], ["Si", 0.8333, 0.8333, 0.1102], ["Si", 0.6667, 1.0, 0.1102], ["Si", 0.8333, 0.3333, 0.1102], ["Si", 0.0, 0.6667, 0.1102], ["Si", 0.0, 0.1667, 0.1102], ["C", 0.1667, 0.6667, 0.124], ["C", 0.3333, 0.0, 0.124], ["C", 0.1667, 0.1667, 0.124], ["C", 0.3333, 0.5, 0.124], ["C", 0.5, 0.8333, 0.124], ["C", 0.5, 0.3333, 0.124], ["C", 0.6667, 0.6667, 0.124], ["C", 0.8333, 0.0, 0.124], ["C", 0.6667, 0.1667, 0.124], ["C", 0.8333, 0.5, 0.124], ["C", 0.0, 0.8333, 0.124], ["C", 0.0, 0.3333, 0.124], ["Si", 0.1667, 0.6667, 0.1653], ["Si", 0.3333, 0.0, 0.1653], ["Si", 0.1667, 0.1667, 0.1653], ["Si", 0.3333, 0.5, 0.1653], ["Si", 0.5, 0.8333, 0.1653], ["Si", 0.5, 0.3333, 0.1653], ["Si", 0.6667, 0.6667, 0.1653], ["Si", 0.8333, 0.0, 0.1653], ["Si", 0.6667, 0.1667, 0.1653], ["Si", 0.8333, 0.5, 0.1653], ["Si", 0.0, 0.8333, 0.1653], ["Si", 0.0, 0.3333, 0.1653], ["C", 1.0, 0.5, 0.179], ["C", 0.1667, 0.8333, 0.179], ["C", 0.0, 0.0, 0.179], ["C", 0.1667, 0.3333, 0.179], ["C", 0.3333, 0.6667, 0.179], ["C", 0.3333, 0.1667, 0.179], ["C", 0.5, 0.5, 0.179], ["C", 0.6667, 0.8333, 0.179], ["C", 0.5, 1.0, 0.179], ["C", 0.6667, 0.3333, 0.179], ["C", 0.8333, 0.6667, 0.179], ["C", 0.8333, 0.1667, 0.179], ["Si", 1.0, 0.5, 0.2204], ["Si", 0.1667, 0.8333, 0.2204], ["Si", 0.0, 0.0, 0.2204], ["Si", 0.1667, 0.3333, 0.2204], ["Si", 0.3333, 0.6667, 0.2204], ["Si", 0.3333, 0.1667, 0.2204], ["Si", 0.5, 0.5, 0.2204], ["Si", 0.6667, 0.8333, 0.2204], ["Si", 0.5, 1.0, 0.2204], ["Si", 0.6667, 0.3333, 0.2204], ["Si", 0.8333, 0.6667, 0.2204], ["Si", 0.8333, 0.1667, 0.2204], ["C", 0.1667, 0.6667, 0.2342], ["C", 0.3333, 0.0, 0.2342], ["C", 0.1667, 0.1667, 0.2342], ["C", 0.3333, 0.5, 0.2342], ["C", 0.5, 0.8333, 0.2342], ["C", 0.5, 0.3333, 0.2342], ["C", 0.6667, 0.6667, 0.2342], ["C", 0.8333, 0.0, 0.2342], ["C", 0.6667, 0.1667, 0.2342], ["C", 0.8333, 0.5, 0.2342], ["C", 0.0, 0.8333, 0.2342], ["C", 0.0, 0.3333, 0.2342], ["H", 0.1667, 0.6667, 0.2577], ["H", 0.3333, 0.0, 0.2577], ["H", 0.1667, 0.1667, 0.2577], ["H", 0.3333, 0.5, 0.2577], ["H", 0.5, 0.8333, 0.2577], ["H", 0.5, 0.3333, 0.2577], ["H", 0.6667, 0.6667, 0.2577], ["H", 0.8333, 0.0, 0.2577], ["H", 0.6667, 0.1667, 0.2577], ["H", 0.8333, 0.5, 0.2577], ["H", 0.0, 0.8333, 0.2577], ["H", 0.0, 0.3333, 0.2577], ["O", 0.5503, 0.4953, 0.7436], ["O", 0.6829, 0.4791, 0.9153], ["O", 0.8523, 0.5122, 0.6821], ["Ta", 0.5507, 0.6783, 0.6658], ["O", 0.057, 0.0677, 0.8918], ["O", 0.486, 0.497, 0.6361], ["O", 0.3202, 0.9558, 0.6906], ["O", 0.3292, 0.1542, 0.9637], ["O", 0.3352, 0.4914, 0.6799], ["O", 0.4395, 0.5617, 0.8912], ["O", 0.5089, 0.4702, 0.807], ["Ta", 0.7633, 0.7872, 0.8109], ["O", 0.7027, 0.237, 0.6976], ["O", 0.1557, 0.1774, 0.6834], ["Ta", 0.4578, 0.5321, 0.8533], ["O", 0.511, 0.2532, 0.7742], ["Sm", 0.7508, 0.1346, 0.8164], ["Ta", 0.192, 0.8498, 0.8339], ["O", 0.3377, 0.1906, 0.6356], ["O", 0.3761, 0.6436, 0.749], ["O", 0.8881, 0.0752, 0.7225], ["O", 0.1085, 0.8, 0.7951], ["Ta", 0.4766, 0.965, 0.8848], ["O", 0.1135, 0.5261, 0.793], ["Ta", 0.1573, 0.4856, 0.6626], ["Ta", 0.8058, 0.3314, 0.6656], ["O", 0.1888, 0.6517, 0.6818], ["O", 0.8119, 0.7949, 0.9096], ["O", 0.5915, 0.1193, 0.9143], ["Ta", 0.8297, 0.5233, 0.9416], ["O", 0.9932, 0.5073, 0.964], ["O", 0.337, 0.1009, 0.826], ["Ta", 0.4628, 0.5448, 0.7708], ["O", 0.8276, 0.1669, 0.9658], ["O", 0.3731, 0.0816, 0.8865], ["Ta", 0.1929, 0.0256, 0.7009], ["O", 0.6769, 0.3054, 0.8243], ["O", 0.2955, 0.268, 0.903], ["Ta", 0.4953, 0.2785, 0.8135], ["O", 0.2594, 0.4, 0.7789], ["Sm", 0.4779, 0.2556, 0.9281], ["O", 0.3721, 0.8797, 0.8483], ["Ta", 0.2428, 0.1462, 0.8692], ["O", 0.161, 0.2232, 0.8383], ["O", 0.0871, 0.6676, 0.848], ["O", 0.6447, 0.0375, 0.8596], ["Ta", 0.9208, 0.214, 0.7488], ["O", 0.6216, 0.5568, 0.6839], ["O", 0.746, 0.8142, 0.6817], ["O", 0.324, 0.6555, 0.6349], ["O", 0.5837, 0.8763, 0.9077], ["O", 0.8205, 0.1729, 0.6374], ["Sm", 0.0874, 0.2634, 0.924], ["O", 0.3211, 0.6675, 0.9634], ["O", 0.0031, 0.0079, 0.9628], ["Ta", 0.9887, 0.7579, 0.758], ["O", 0.6374, 0.8038, 0.6334], ["O", 0.9852, 0.1922, 0.7854], ["O", 0.1455, 0.4969, 0.9145], ["O", 0.995, 0.0104, 0.6347], ["Ta", 0.1856, 0.6608, 0.9339], ["Sm", 0.5925, 0.6652, 0.9293], ["Ta", 0.1324, 0.3491, 0.8146], ["O", 0.525, 0.0142, 0.9652], ["O", 0.8371, 0.6761, 0.6376], ["O", 0.8436, 0.1149, 0.9127], ["O", 0.9566, 0.3254, 0.8312], ["O", 0.8274, 0.6727, 0.8268], ["O", 0.5962, 0.7312, 0.7864], ["O", 0.6202, 0.7159, 0.8459], ["Sm", 0.0337, 0.8892, 0.927], ["O", 0.0554, 0.4, 0.7339], ["Sm", 0.903, 0.0605, 0.6716], ["O", 0.4781, 0.7928, 0.6818], ["Sm", 0.8051, 0.9486, 0.8782], ["O", 0.885, 0.8361, 0.7764], ["O", 0.989, 0.3321, 0.6796], ["Ta", 0.3461, 0.3164, 0.6661], ["O", 0.4027, 0.2386, 0.6955], ["O", 0.0112, 0.4884, 0.6351], ["O", 0.5064, 0.4914, 0.9631], ["O", 0.7582, 0.2171, 0.7624], ["Sm", 0.9134, 0.5236, 0.8178], ["Ta", 0.8358, 0.6882, 0.681], ["O", 0.0278, 0.8835, 0.6825], ["O", 0.4832, 0.9738, 0.6359], ["Ta", 0.3387, 0.8371, 0.6628], ["O", 0.8295, 0.67, 0.9641], ["O", 0.1715, 0.3401, 0.9658], ["O", 0.4432, 0.3425, 0.8546], ["O", 0.8748, 0.6983, 0.7223], ["O", 0.6742, 0.3274, 0.6363], ["O", 0.1157, 0.9336, 0.8583], ["O", 0.3108, 0.8112, 0.9084], ["O", 0.6665, 0.8586, 0.9631], ["O", 0.9971, 0.648, 0.9187], ["O", 0.833, 0.9722, 0.8265], ["Ta", 0.6805, 0.0325, 0.9392], ["Ta", 0.1794, 0.5716, 0.7548], ["O", 0.1308, 0.9626, 0.7379], ["O", 0.1414, 0.7108, 0.7424], ["O", 0.1585, 0.813, 0.9624], ["O", 0.1911, 0.8254, 0.6358], ["O", 0.6877, 0.3486, 0.9643], ["Sm", 0.6775, 0.3763, 0.7377], ["O", 0.1808, 0.3439, 0.6354], ["O", 0.29, 0.512, 0.8351], ["O", 0.8674, 0.5536, 0.7685]]}, "definitions": "The barrier for holes is the channel's valence edge less the insulator's, and that for electrons is the insulator's conduction edge less the channel's. By our own rule, the glass's valence edge passes over one filled level for every 20 anions, which in oxides usually puts it 0.2 to 0.7 eV under the highest, and with nitrogen can put it further. Its conduction edge passes over up to as many empty levels that are spread over fewer than ten atoms.", "run_times": ["r²SCAN and HSE06 on the channel's crystal in our DFT code (8 atoms): 8 s on 16 vCPUs (Intel Xeon).", "melt, quench and vibrations of the glass with PET-MAD, 6 runs (96 atoms): 1,750 to 2,171 s each on 4 vCPUs (AMD EPYC).", "r²SCAN relaxation of the glass in our DFT code, 6 runs (96 atoms): 201 to 700 s each on 16 vCPUs (AMD EPYC, Intel Xeon).", "levels of the glass in our DFT code, once with HSE06 and twice with dielectric-dependent PBE0, 6 runs (96 atoms): 224 to 387 s each on 16 vCPUs (AMD EPYC).", "melt and quench of the insulator on the channel with PET-MAD, 10 runs (276 atoms): 1,182 to 1,831 s each on 16 vCPUs (AMD EPYC).", "r²SCAN relaxation of the stack in our DFT code, 10 runs (372 atoms): 240 to 470 s each on 16 vCPUs (AMD EPYC, Intel Xeon)."]}